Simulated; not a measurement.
{"formula": "Bi2I4O13", "space_group": "P2_12_12_1", "property": "the band gap as a Kohn–Sham gap plus an explicit derivative discontinuity", "method": {"name": "the GLLB-SC potential, starting from the crystal as relaxed in r²SCAN", "program": "GPAW 26.7.0", "run_in": "GLLB-SC", "in_general": "Kuisma and colleagues' potential (2010) models exact exchange, and jumps when an electron is added. It runs self-consistently on the ground state's structure, in any antiferromagnetic order, without spin–orbit coupling. Against measured gaps (Tran and Blaha's list, 2017), at measured cells, ours err by 0.35 eV without bias for 29 common s–p semiconductors. They average 0.8 eV too high for 19 wide-gap insulators, and 0.9 too low for four copper(I) compounds. GPAW gives the levels and the discontinuity, and our own scripts find the band edges. Any check in JDFTx uses pseudopotentials from an atomic solver of our own, since it can't read GPAW's files."}, "values": {"band_gap_in_GLLB-SC_in_eV": 5.1, "excess_of_the_least_direct_gap_over_the_band_gap_in_GLLB-SC_in_eV": 0}, "structure": {"cell": {"a": 5.763, "b": 12.386, "c": 16.952}, "sites": [["Bi", "4a", 0.2115, 0.1535, 0.174], ["Bi", "4a", 0.2317, 0.5127, 0.2031], ["I", "4a", 0.0607, 0.1409, 0.9694], ["I", "4a", 0.1172, 0.5485, 0.9272], ["I", "4a", 0.1839, 0.8286, 0.2368], ["I", "4a", 0.2377, 0.8334, 0.9099], ["O", "4a", 0.0257, 0.0695, 0.3968], ["O", "4a", 0.0384, 0.5076, 0.5588], ["O", "4a", 0.0408, 0.6324, 0.4263], ["O", "4a", 0.0619, 0.1673, 0.5574], ["O", "4a", 0.0787, 0.5358, 0.8203], ["O", "4a", 0.094, 0.9446, 0.5509], ["O", "4a", 0.087, 0.3307, 0.2028], ["O", "4a", 0.0902, 0.8465, 0.8145], ["O", "4a", 0.1012, 0.2897, 0.39], ["O", "4a", 0.0908, 0.9829, 0.2239], ["O", "4a", 0.1068, 0.1528, 0.8147], ["O", "4a", 0.1322, 0.6671, 0.2633], ["O", "4a", 0.1923, 0.717, 0.5606]], "relaxed_in": "r²SCAN", "starting_structure": "a measured one from the Crystallography Open Database"}, "notes_on_the_results": {"notes": ["Band gap in GLLB-SC, by GPAW, on the structure that r²SCAN gave: 5.10 eV, direct, at Γ.", "The Kohn–Sham levels lie 3.80 eV apart, and the derivative discontinuity raises the empty ones by 1.30 eV.", "Band gap in r²SCAN itself, by our DFT code in the ground state: 3.62 eV, direct, at Γ."]}, "run_times": {"this_calculation": ["GPAW, GLLB-SC ground state and band-edge search (76 atoms, 8 k-points): 6.1 h on 32 vCPUs (AMD EPYC)."]}}